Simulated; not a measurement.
{"formula": "KF·2H2O", "space_group": "Pmc2_1", "property": "infrared spectrum", "method": {"name": "r²SCAN+rVV10, from the harmonic vibrations at Γ and the Born charges, with the response to a field in r²SCAN", "program": "dft", "known_error": "In our tests of r²SCAN on 200 measured infrared and Raman lines of 41 crystals, half of the frequencies were within 1.6% and nine in ten within 7%, soft ones worst, but no intensity was compared with a measurement."}, "notes": ["By symmetry, the optical modes are 9A2, seen in Raman spectra alone; and 14A1 + 8B1 + 14B2, seen in both Raman and infrared spectra.", "Only a few kinds of bond are examined in naming a mode's motion, so it may also stretch others.", "The lines are at their harmonic, transverse frequencies. Stability away from Γ wasn't calculated. Intensities are areas, averaged over directions and for a mole of the formula as it's written. A relative one has the largest as 100, and is null where symmetry forbids the line. Brackets give the direction of the field that is absorbed. Only the main shares of the kinetic energy are given.", "Harmonic stretches of bonds to H lie several per cent above the real ones.", "The remaining notes are on the crystal's structure and ground state.", "The gap in r²SCAN+rVV10 is typically 20 to 30% too narrow, by our tests."], "caution": "Some of these results are doubtful; see the notes after them.", "values": {"infrared_active_lines": 36, "strongest_line_cm-1": 3471, "its_intensity_km_per_mol": 1459, "total_intensity_km_per_mol": 5063, "highest_polar_longitudinal_frequency_cm-1": 3601, "lines": [{"frequency_cm-1": 42, "symmetry": "A2", "relative_intensity": null, "raman_active": true, "kinetic_energy": "K 47%, O 30%, F 20%"}, {"frequency_cm-1": 73, "symmetry": "A1 (∥ c)", "relative_intensity": 0, "raman_active": true, "kinetic_energy": "K 51%, O 27%, F 19%"}, {"frequency_cm-1": 106, "symmetry": "A1 (∥ c)", "relative_intensity": 1, "raman_active": true, "kinetic_energy": "O 39%, F 30%, K 28%"}, {"frequency_cm-1": 115, "symmetry": "A2", "relative_intensity": null, "raman_active": true, "kinetic_energy": "O 61%, F 21%", "motion": "shifts H₂O groups"}, {"frequency_cm-1": 121, "symmetry": "B2 (∥ b)", "relative_intensity": 0, "raman_active": true, "kinetic_energy": "K 71%, O 23%"}, {"frequency_cm-1": 122, "symmetry": "B1 (∥ a)", "relative_intensity": 0, "raman_active": true, "kinetic_energy": "O 58%, F 22%, K 15%", "motion": "shifts H₂O groups"}, {"frequency_cm-1": 154, "symmetry": "B2 (∥ b)", "relative_intensity": 0, "raman_active": true, "kinetic_energy": "O 42%, F 39%, K 16%"}, {"frequency_cm-1": 159, "symmetry": "A1 (∥ c)", "relative_intensity": 0, "raman_active": true, "kinetic_energy": "O 38%, K 29%, F 29%"}, {"frequency_cm-1": 164, "symmetry": "B1 (∥ a)", "relative_intensity": 3, "raman_active": true, "kinetic_energy": "O 58%, K 40%", "motion": "shifts H₂O groups"}, {"frequency_cm-1": 165, "symmetry": "A2", "relative_intensity": null, "raman_active": true, "kinetic_energy": "O 59%, K 38%", "motion": "shifts H₂O groups"}, {"frequency_cm-1": 172, "symmetry": "B2 (∥ b)", "relative_intensity": 4, "raman_active": true, "kinetic_energy": "K 45%, O 30%, F 22%"}, {"frequency_cm-1": 190, "symmetry": "A1 (∥ c)", "relative_intensity": 3, "raman_active": true, "kinetic_energy": "O 54%, K 31%", "motion": "shifts H₂O groups"}, {"frequency_cm-1": 191, "symmetry": "B2 (∥ b)", "relative_intensity": 0, "raman_active": true, "kinetic_energy": "O 62%, F 24%", "motion": "shifts H₂O groups"}, {"frequency_cm-1": 198, "symmetry": "B2 (∥ b)", "relative_intensity": 0, "raman_active": true, "kinetic_energy": "O 81%", "motion": "shifts H₂O groups"}, {"frequency_cm-1": 217, "symmetry": "A1 (∥ c)", "relative_intensity": 0, "raman_active": true, "kinetic_energy": "O 65%", "motion": "shifts H₂O groups"}, {"frequency_cm-1": 242, "symmetry": "A2", "relative_intensity": null, "raman_active": true, "kinetic_energy": "F 55%, O 37%"}, {"frequency_cm-1": 244, "symmetry": "B1 (∥ a)", "relative_intensity": 4, "raman_active": true, "kinetic_energy": "F 55%, O 37%"}, {"frequency_cm-1": 262, "symmetry": "A1 (∥ c)", "relative_intensity": 3, "raman_active": true, "kinetic_energy": "O 52%, F 38%", "motion": "shifts H₂O groups"}, {"frequency_cm-1": 288, "symmetry": "B2 (∥ b)", "relative_intensity": 0, "raman_active": true, "kinetic_energy": "O 44%, F 44%"}, {"frequency_cm-1": 292, "symmetry": "A1 (∥ c)", "relative_intensity": 0, "raman_active": true, "kinetic_energy": "O 57%, F 34%", "motion": "shifts H₂O groups"}, {"frequency_cm-1": 305, "symmetry": "B2 (∥ b)", "relative_intensity": 1, "raman_active": true, "kinetic_energy": "O 49%, F 40%"}, {"frequency_cm-1": 582, "symmetry": "A2", "relative_intensity": null, "raman_active": true, "kinetic_energy": "H 98%", "motion": "turns H₂O groups"}, {"frequency_cm-1": 607, "symmetry": "B1 (∥ a)", "relative_intensity": 0, "raman_active": true, "kinetic_energy": "H 100%", "motion": "turns H₂O groups"}, {"frequency_cm-1": 614, "symmetry": "B1 (∥ a)", "relative_intensity": 3, "raman_active": true, "kinetic_energy": "H 98%", "motion": "turns H₂O groups"}, {"frequency_cm-1": 616, "symmetry": "A2", "relative_intensity": null, "raman_active": true, "kinetic_energy": "H 98%", "motion": "turns H₂O groups"}, {"frequency_cm-1": 628, "symmetry": "A1 (∥ c)", "relative_intensity": 12, "raman_active": true, "kinetic_energy": "H 96%", "motion": "turns H₂O groups"}, {"frequency_cm-1": 641, "symmetry": "B2 (∥ b)", "relative_intensity": 3, "raman_active": true, "kinetic_energy": "H 95%", "motion": "turns H₂O groups"}, {"frequency_cm-1": 696, "symmetry": "B1 (∥ a)", "relative_intensity": 22, "raman_active": true, "kinetic_energy": "H 95%", "motion": "turns H₂O groups"}, {"frequency_cm-1": 709, "symmetry": "A2", "relative_intensity": null, "raman_active": true, "kinetic_energy": "H 98%", "motion": "turns H₂O groups"}, {"frequency_cm-1": 760, "symmetry": "A1 (∥ c)", "relative_intensity": 13, "raman_active": true, "kinetic_energy": "H 95%", "motion": "turns H₂O groups"}, {"frequency_cm-1": 802, "symmetry": "B1 (∥ a)", "relative_intensity": 0, "raman_active": true, "kinetic_energy": "H 100%", "motion": "turns H₂O groups"}, {"frequency_cm-1": 811, "symmetry": "A2", "relative_intensity": null, "raman_active": true, "kinetic_energy": "H 99%", "motion": "turns H₂O groups"}, {"frequency_cm-1": 835, "symmetry": "B2 (∥ b)", "relative_intensity": 2, "raman_active": true, "kinetic_energy": "H 94%", "motion": "turns H₂O groups"}, {"frequency_cm-1": 1665, "symmetry": "B2 (∥ b)", "relative_intensity": 0, "raman_active": true, "kinetic_energy": "H 94%", "motion": "bends H₂O groups"}, {"frequency_cm-1": 1681, "symmetry": "A1 (∥ c)", "relative_intensity": 1, "raman_active": true, "kinetic_energy": "H 94%", "motion": "bends H₂O groups"}, {"frequency_cm-1": 1720, "symmetry": "A1 (∥ c)", "relative_intensity": 1, "raman_active": true, "kinetic_energy": "H 94%", "motion": "bends H₂O groups"}, {"frequency_cm-1": 1735, "symmetry": "B2 (∥ b)", "relative_intensity": 7, "raman_active": true, "kinetic_energy": "H 94%", "motion": "bends H₂O groups"}, {"frequency_cm-1": 3422, "symmetry": "A2", "relative_intensity": null, "raman_active": true, "kinetic_energy": "H 92%", "motion": "stretches O–H antisymmetrically"}, {"frequency_cm-1": 3422, "symmetry": "B1 (∥ a)", "relative_intensity": 93, "raman_active": true, "kinetic_energy": "H 92%", "motion": "stretches O–H antisymmetrically"}, {"frequency_cm-1": 3423, "symmetry": "A1 (∥ c)", "relative_intensity": 0, "raman_active": true, "kinetic_energy": "H 96%", "motion": "stretches O–H symmetrically"}, {"frequency_cm-1": 3433, "symmetry": "B2 (∥ b)", "relative_intensity": 34, "raman_active": true, "kinetic_energy": "H 95%", "motion": "stretches O–H"}, {"frequency_cm-1": 3468, "symmetry": "B2 (∥ b)", "relative_intensity": 15, "raman_active": true, "kinetic_energy": "H 96%", "motion": "stretches O–H symmetrically"}, {"frequency_cm-1": 3471, "symmetry": "A1 (∥ c)", "relative_intensity": 100, "raman_active": true, "kinetic_energy": "H 92%", "motion": "stretches O–H antisymmetrically"}, {"frequency_cm-1": 3530, "symmetry": "A1 (∥ c)", "relative_intensity": 4, "raman_active": true, "kinetic_energy": "H 96%", "motion": "stretches O–H symmetrically"}, {"frequency_cm-1": 3591, "symmetry": "B2 (∥ b)", "relative_intensity": 13, "raman_active": true, "kinetic_energy": "H 93%", "motion": "stretches O–H antisymmetrically"}]}, "structure": {"cell": {"a": 4.054, "b": 5.099, "c": 8.654}, "sites": [["K", "2a", 0, 0.1093, 0], ["O", "2a", 0, 0.3009, 0.2903], ["O", "2b", 0.5, 0.2068, 0.6048], ["H", "2b", 0.5, 0.2739, 0.7106], ["H", "2b", 0.5, 0.3621, 0.5386], ["H", "4c", 0.1906, 0.4054, 0.3228], ["F", "2b", 0.5, 0.4028, 0.893]], "relaxed_in": "r²SCAN+rVV10", "starting_structure": "a calculated one from the Materials Project"}, "ground_state": {"method": "r²SCAN+rVV10", "program": "dft", "energy_above_hull_meV_per_atom": 0, "magnetic_order": "none"}, "notes_on_the_results": {"notes": ["The second strongest line, at 3422 cm⁻¹, is 93% as strong as the strongest, so a small error could make them change places.", "The Born charges, as means over directions and each element's atoms, are 1.13 for K, −0.99 for O, 0.52 for H and −1.24 for F. A line's dipole needn't follow from the mean Born charges, since their principal values run from 0.24 to 1.00 for H."]}, "run_times": {"this_property": ["r²SCAN+rVV10 finite-difference Γ-point phonons with their ground state (16 atoms, 48 k-points): 47 s on 16 vCPUs (AMD EPYC).", "r²SCAN DFPT permittivity and Born charges with their ground state (16 atoms, 48 k-points, further k-points of its own for the field's response): 10 s on 16 vCPUs (AMD EPYC).", "Together these used 15 vCPU-minutes."]}}